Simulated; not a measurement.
{"formula": "PbMgZnF6", "space_group": "P-31c", "property": "relaxed structure and formation energy", "method": {"name": "r²SCAN", "program": "dft", "known_error": "On oxides and halides in our tests, it missed measured formation enthalpies by 0.07 eV per atom and volumes by 1% on average. Its competing phases and elements may have used any of our builds. Put on one zero, their energies agreed within 0.13 meV per atom in nine of ten, but about one magnetic run in fifty ended in another state."}, "notes": ["A learned potential took the relaxation's first steps, and DFT finished it. No distortion of lower symmetry was looked for, except any that an order of spins or orbitals brings, so the crystal may be unstable against one.", "The values with spin–orbit coupling rest on a further run, with no atom moved. All the others leave it out. In our tests on four compounds of Pb, formation energies lay 0.12 eV per atom below measured enthalpies on average without the coupling, and 0.03 below with it.", "The hull is built from a list of measured and predicted phases of these elements, in the same method. Most of those were relaxed by a learned potential and then loosely by DFT, which in a few left the potential's cell as it was.", "Without spin–orbit coupling, which lowers free atoms of Tl, Pb, Bi and Po, the cohesive energy is too high.", "The formation energy is relative to fcc Pb, hcp Mg, hcp Zn and F₂ molecules.", "Our list of phases has no other structure of this formula, so none was compared.", "Without spin–orbit coupling, the gap in r²SCAN of a halide of Tl or Pb is typically about 10% too narrow.", "With spin–orbit coupling a gap in r²SCAN is usually too narrow, so it needn't be nearer the real one than the gap without."], "structure": {"cell": {"a": 5.305, "c": 10.461}, "sites": [["Pb", "2b", 0, 0, 0], ["Mg", "2c", "1/3", "2/3", 0.25], ["Zn", "2d", "2/3", "1/3", 0.25], ["F", "12i", 0.0061, 0.3728, 0.1449]], "relaxed_in": "r²SCAN", "before_relaxation": {"source": "a calculated one from the Alexandria database", "space_group": "P-31c", "cell": {"a": 5.402, "c": 10.546}, "sites": [["Pb", "2b", 0, 0, 0], ["Mg", "2c", "1/3", "2/3", 0.25], ["Zn", "2d", "2/3", "1/3", 0.25], ["F", "12i", 0.0071, 0.3716, 0.1446]]}}, "values": {"formation_energy_eV_per_atom": -2.98, "energy_above_hull_meV_per_atom": 19, "cohesive_energy_eV_per_atom": 4.23, "band_gap_eV": 5.09, "gap_is_direct": false, "least_direct_gap_eV": 5.48, "density_g_per_cm3": 5.35, "volume_Å3_per_atom": 14.17, "magnetic_order": "none", "formation_energy_with_spin_orbit_eV_per_atom": -2.936, "band_gap_with_spin_orbit_eV": 4.67, "least_direct_gap_with_spin_orbit_eV": 4.89, "dimensions_of_bonding": 3, "is_polar": false, "nearest_neighbours_Å": {"Mg–F": 1.99, "Zn–F": 2.03, "Pb–F": 2.48}, "neighbours": {"Pb": "6 F at 2.48 Å [PbF₆ octahedron, angles 87 to 93°]", "Mg": "6 F at 1.99 Å [MgF₆ octahedron, angles 82 to 94°]", "Zn": "6 F at 2.03 Å [ZnF₆ octahedron, angles 80 to 94°]", "F": "1 Mg at 1.99 Å, 1 Zn at 2.03 Å and 1 Pb at 2.48 Å"}, "shortest_distances_of_other_pairs_Å": {"Mg–Zn": 3.06}, "lowest_mixture_of_other_formulas": [{"formula": "Pb2ZnF6", "space_group": "P4_2/ncm", "share_of_atoms": 0.5, "formation_energy_eV_per_atom": -2.576, "structure_is_from": "the Materials Project"}, {"formula": "MgF2", "space_group": "P4_2/mnm", "share_of_atoms": 0.333, "formation_energy_eV_per_atom": -3.835, "structure_is_from": "the Materials Project"}, {"formula": "ZnF2", "space_group": "P4_2/mnm", "share_of_atoms": 0.167, "formation_energy_eV_per_atom": -2.591, "structure_is_from": "the Materials Project"}], "energy_above_that_mixture_meV_per_atom": 19}, "notes_on_the_results": {"notes": ["Through its 6 F, Pb shares corners with 6 Mg and 6 Zn. Through its 6 F, Mg shares edges with 3 Zn, and corners with 6 Pb. Through its 6 F, Zn shares edges with 3 Mg, and corners with 6 Pb.", "No moments survive from a start with parallel spins.", "The band gap is indirect, from a point near k = (0.33, 0.33, 0.41) to Γ. The least direct gap lies at Γ. Here k is in the reciprocal axes of the conventional cell."]}, "run_times": {"relaxation_and_ground_state": ["The learned potential PET-MAD, first guess at the structure, which DFT may not use (18 atoms): 10 s on 4 vCPUs (AMD EPYC).", "r²SCAN single point, 3 runs (18 atoms): from 5 s (32 k-points) to 11 s (196 k-points) on 4 vCPUs (AMD EPYC), summing to 23 s.", "r²SCAN relaxation (18 atoms, 48 k-points, 7 steps): 12 s on 4 vCPUs (AMD EPYC).", "r²SCAN single point with band energies, 3 runs (18 atoms, 48 k-points): from 8 s (bands at 15 k-points) to 13 s (bands at 36 k-points) on 4 vCPUs (AMD EPYC), summing to 31 s.", "r²SCAN+SOC single point with band energies, 2 runs (18 atoms, 32 k-points): 7 s (bands at 9 k-points) and 8 s (with a search for the band edges over many further k-points) on 16 vCPUs (AMD EPYC).", "Together these used 9.1 vCPU-minutes."]}}